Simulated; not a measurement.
{"what": "The passage of one Ta atom through monolayer 1H-MoS₂ with one S vacancy in the upper face, at 6% biaxial tension.", "series": ["Metals through monolayer 1H-MoS₂ with one S vacancy in the upper face, at 6% biaxial tension (the metal changes)", "Ta through monolayer 1H-MoS₂ with one S vacancy in the upper face, under biaxial tension (the strain changes)"], "method": "Plane-wave PAW DFT in our DFT code, with a smooth cutoff about 450 eV, Gaussian smearing of 0.01 eV, a dipole correction and a search for lower electronic states at each minimum and top. Structures, and every value that names no other method, are from r²SCAN+rVV10 on Γ alone, at its own lattice constant. The values of HSE06+rVV10, rev-vdW-DF2, RPBE are single points at those structures, and not their own minima or saddles. HSE06's rVV10 has our DFT code's own fitted damping. RPBE has no dispersion. Each value under energies includes the change that r²SCAN+rVV10 gave on a Γ-centred 3×3 k-mesh. The periodic cell is neutral, with one guest, and the sheet free-standing, with no substrate, metal film or field. Energies are static, with no zero-point or thermal terms, and with collinear spin and no spin–orbit coupling.", "search": "The learned potential PET-MAD-S 1.6 proposed the structures: it dropped the atom on up to ten spots of each face (or of one, where they're alike) and put it at 16 random places in the sheet, all within 2.5 Å of the defect's middle, and relaxed 14 ways through, of which 2 had their minima relaxed in DFT. The minima and tops given here were then relaxed in r²SCAN+rVV10, with every atom free and the cell fixed, the tops by a climbing elastic band. The atom was also dropped into the widest channel, and straight over the potential's best landing, in r²SCAN+rVV10 itself. The path is the lowest over all those hops, which may be joined through copies by symmetry. Hops that looked far lower than the highest weren't climbed. No path was tried on which the atom stays behind in place of one of the sheet's, so a lower route may exist. The landings and the path were chosen on the coarser k-mesh. In choosing the deepest minimum, one more within 0.15 eV of the lowest was also compared on the finer one.", "lab_check": "The barriers are unchecked, as we found no measured one for a metal's passage through a known opening. Against related measurements, mostly on supported sheets or bulk crystals, r²SCAN+rVV10 missed two of our marks. Taking a top under the free atom's energy plus 0.3 eV as passable, it gave 4 of 5 reported outcomes (3 of them inferred with DFT's help), but not the only one that was blocked, Au at bilayer silica. For K on graphene it gave a binding 46% (0.46 eV) stronger, and a height just over 7% lower, than those on graphite, against marks of 25% and 7%. It met our marks on 6 bond lengths in graphene's holes (1.2% off on average; 4 are EXAFS fits of N-doped carbon powders) and on adatoms' sites and magnetism (5 of 6 right, but not Co's site).", "known_errors": "The search can miss a lower path or minimum. A second one, with other random starts and twice the effort, moved 5 of 58 random cases' barriers by over 0.1 eV: one down by 0.4 eV (53%), and four up by 8 to 14%. Another learned potential led DFT to a barrier over 0.1 eV lower in 2 of 27 (by 4 to 5%), and to such a deeper minimum in 1 of 28 (by 7% of its binding). Cells about twice as large moved 10 barriers by 0.05 eV on average (1.5% of their mean, but 45% of the smallest), and their binding energies by up to 7%, though the cases that depend most on the k-mesh weren't among them. In 4 cases VASP, on the same structures, differed by up to 0.02 eV in the barrier (at most 8%) and up to 0.13 eV in the binding energy (29% of that one).", "definitions": "A minimum counts if the guest has pulled none of the sheet's atoms from its place and lies within 3.3 Å of the defect's axis, or else only where no other was found. A landing is the lowest such one that an atom dropped from that side relaxed into, which can lie within the sheet, or at which the proposed paths stopped at over 2.1 Å from the middle on that side, if the way from there has the same top. A barrier is the path's top over that landing, so it leaves out the energy to get away again afterwards. The binding energy is the free atom's and the empty sheet's, less that of the deepest minimum that counts, which needn't lie on the path. A height is over the sheet's middle plane, as that lies about the atom. The solid metal is bcc Ta.", "empty_sheet": {"cell": "Mo27S53", "unstrained_lattice_constant_A": 3.172, "faces_are_alike": false, "widest_straight_channel_radius_to_the_nuclei_A": 1.95, "cell_moment_muB": {"r²SCAN+rVV10": 2.0, "HSE06+rVV10": 2.0, "rev-vdW-DF2": 2.0, "RPBE": 2.0}, "highest_filled_and_lowest_empty_level_from_the_upper_vacuum_eV": {"r²SCAN+rVV10": [-5.76, -5.29], "HSE06+rVV10": [-6.08, -5.24]}, "about": "This is the lowest form that was found from starts near the plain cut. One whose atoms have hopped to other sites could be lower.", "largest_move_as_the_opening_relaxed_A": 0.72}, "free_atom_moment_muB": {"r²SCAN+rVV10": 3.0, "HSE06+rVV10": 3.0, "rev-vdW-DF2": 3.0, "RPBE": 3.0}, "energies": {"barrier_from_above_eV": {"r²SCAN+rVV10": 1.29, "HSE06+rVV10": 1.25, "rev-vdW-DF2": 1.28, "RPBE": 1.35}, "barrier_from_below_eV": {"r²SCAN+rVV10": 1.29, "HSE06+rVV10": 1.26, "rev-vdW-DF2": 1.28, "RPBE": 1.35}, "binding_energy_eV": {"r²SCAN+rVV10": 7.32, "HSE06+rVV10": 7.47, "rev-vdW-DF2": 7.49, "RPBE": 6.5}, "top_over_the_free_atom_eV": {"r²SCAN+rVV10": -6.04, "HSE06+rVV10": -6.21, "rev-vdW-DF2": -6.22, "RPBE": -5.15}, "deepest_minimum_over_the_solid_metal_eV": {"r²SCAN+rVV10": 0.98}, "top_over_the_solid_metal_eV": {"r²SCAN+rVV10": 2.27}}, "agreement": {"barrier_from_above": "The 4 functionals span 0.10 eV (8% of r²SCAN+rVV10's value), and agree on the sign.", "binding_energy": "The 4 functionals span 0.99 eV (14% of r²SCAN+rVV10's value), and agree on the sign.", "top_over_the_free_atom": "The 4 functionals span 1.07 eV (18% of r²SCAN+rVV10's value), and agree on the sign."}, "rates": {"about": "log₁₀ of the passages a second of an atom at the upper landing, by Arrhenius's law with an assumed, and not calculated, attempt frequency of 10¹³ per second. It leaves out getting away on the far side, and the atom's leaving by easier ways.", "at_100_C": {"r²SCAN+rVV10": -4.4, "HSE06+rVV10": -3.9, "rev-vdW-DF2": -4.3, "RPBE": -5.2, "spread_in_decades": 1.4}, "at_400_C": {"r²SCAN+rVV10": 3.3, "HSE06+rVV10": 3.6, "rev-vdW-DF2": 3.4, "RPBE": 2.9, "spread_in_decades": 0.7}}, "landing_from_above": {"height_A": 1.12, "nearest_neighbours_A": {"S": [2.45, 2.7, 2.7], "Mo": [2.55, 2.55, 2.88]}, "guest_hirshfeld_moment_muB": 0.01, "guest_bader_charge_e": 1.15, "largest_move_of_a_sheet_atom_A": 0.4, "cell_moment_muB": {"r²SCAN+rVV10": 1.0, "HSE06+rVV10": 1.0, "rev-vdW-DF2": 1.0, "RPBE": 1.0}, "highest_filled_and_lowest_empty_level_from_the_upper_vacuum_eV": {"r²SCAN+rVV10": [-5.59, -5.17], "HSE06+rVV10": [-5.92, -5.12]}}, "landing_from_below": {"height_A": -1.24, "nearest_neighbours_A": {"S": [2.45, 2.7, 2.71], "Mo": [2.55, 2.55, 2.88, 3.44]}, "guest_hirshfeld_moment_muB": 0.01, "guest_bader_charge_e": 1.15, "largest_move_of_a_sheet_atom_A": 2.03, "cell_moment_muB": {"r²SCAN+rVV10": 1.0, "HSE06+rVV10": 1.0, "rev-vdW-DF2": 1.0, "RPBE": 1.0}, "highest_filled_and_lowest_empty_level_from_the_upper_vacuum_eV": {"r²SCAN+rVV10": [-5.77, -5.35], "HSE06+rVV10": [-6.11, -5.32]}}, "top_of_the_path": {"height_A": 1.22, "nearest_neighbours_A": {"S": [2.35, 2.43, 2.51], "Mo": [2.56, 2.71, 2.77]}, "guest_hirshfeld_moment_muB": 0.12, "guest_bader_charge_e": 1.22, "sheet_bonds_opened": ["Mo–S from 2.48 to 3.23 Å"], "largest_move_of_a_sheet_atom_A": 0.58, "cell_moment_muB": {"r²SCAN+rVV10": 1.0, "HSE06+rVV10": 1.0, "rev-vdW-DF2": 1.0, "RPBE": 1.0}, "highest_filled_and_lowest_empty_level_from_the_upper_vacuum_eV": {"r²SCAN+rVV10": [-5.56, -5.23], "HSE06+rVV10": [-5.86, -5.16]}, "energy_of_bending_the_sheet_alone_eV": 1.3}, "path": {"about": "From above to below, in r²SCAN+rVV10, without the finer mesh. Energies count from the landing from above, and the images' include the smearing's entropy.", "steps": [{"minimum_eV": 0.0, "height_A": 1.12, "nearest_neighbours_A": {"S": [2.45, 2.7, 2.7], "Mo": [2.55, 2.55, 2.88]}}, {"hop": "climbed", "top_eV": 1.25, "images_height_A": [1.12, 1.14, 1.19, 1.19, 1.22, 1.23, 1.12, 0.88, 0.86], "images_eV": [0.0, 0.06, 0.68, 0.84, 1.25, 1.05, 1.0, 0.7, 0.68], "images_cell_moment_muB": [1.0, 1.0, 1.0, 1.0, 1.0, 1.0, 1.0, 1.0, 1.0]}, {"minimum_eV": 0.68, "height_A": 0.86, "nearest_neighbours_A": {"S": [2.33, 2.45, 2.51, 2.54], "Mo": [2.53, 2.62, 2.83]}}, {"hop": "climbed", "top_eV": 1.01, "images_height_A": [0.86, 0.89, 0.67, 0.62, 0.71], "images_eV": [0.68, 1.02, 0.97, 0.98, 0.68], "images_cell_moment_muB": [1.0, 3.0, 3.0, 3.0, 3.0]}, {"minimum_eV": 0.68, "height_A": 0.71, "nearest_neighbours_A": {"S": [2.38, 2.43, 2.62, 2.68, 2.71, 2.76], "Mo": [2.54, 2.89, 2.96]}}, {"hop": "climbed", "top_eV": 0.97, "images_height_A": [0.71, 0.66, 0.58, 0.28, -0.13], "images_eV": [0.68, 0.81, 0.97, 0.38, 0.01], "images_cell_moment_muB": [3.0, 3.0, 3.0, 3.0, 3.0]}, {"minimum_eV": 0.01, "height_A": -0.13, "nearest_neighbours_A": {"S": [2.38, 2.41, 2.46, 2.56, 2.59], "Mo": [2.69, 2.76, 2.81]}}, {"hop": "climbed", "top_eV": 1.01, "images_height_A": [-0.13, -0.63, -0.82, -1.06, -0.99, -1.01], "images_eV": [0.01, 0.96, 0.96, 1.02, 0.83, 0.68], "images_cell_moment_muB": [3.0, 3.0, 3.0, 3.0, 3.0, 1.0]}, {"minimum_eV": 0.68, "height_A": -1.01, "nearest_neighbours_A": {"S": [2.33, 2.45, 2.51, 2.54], "Mo": [2.53, 2.62, 2.83]}}, {"hop": "climbed", "top_eV": 1.25, "images_height_A": [-1.01, -1.27, -1.36, -1.33, -1.24], "images_eV": [0.68, 1.01, 1.25, 0.38, 0.0], "images_cell_moment_muB": [1.0, 1.0, 1.0, 1.0, 1.0]}, {"minimum_eV": 0.0, "height_A": -1.24, "nearest_neighbours_A": {"S": [2.45, 2.7, 2.71], "Mo": [2.55, 2.55, 2.88, 3.44]}}], "crosses_this_far_from_the_axis_A": 2.5, "higher_paths_tops_eV": [1.7]}, "structures": {"about": "Cartesian positions in Å, from r²SCAN+rVV10, of the guest and of 24 of the sheet's atoms about its way.", "cell": [[15.132, 8.737, 0.0], [-15.132, 8.737, 0.0], [0.0, 0.0, 17.0]], "empty": ["Mo 3.39 -1.95 -0.01", "Mo 1.92 1.11 -0.10", "S 3.41 0.02 1.49", "S 3.48 -0.01 -1.54", "Mo 5.11 0.97 0.00", "Mo -1.92 1.11 -0.10", "S 0.00 0.00 -0.84", "Mo -3.39 3.94 0.00", "S -1.72 2.94 1.49", "S -1.73 3.02 -1.54", "Mo 0.00 3.91 -0.01", "S 1.72 2.94 1.49", "S 1.73 3.02 -1.54", "S 0.00 5.83 1.49", "S 0.00 5.84 -1.50", "Mo 3.39 3.94 0.00", "Mo -3.39 -1.95 -0.01", "S -1.69 -2.96 1.49", "S -1.75 -3.01 -1.54", "Mo 0.00 -2.22 -0.10", "S 1.69 -2.96 1.49", "S 1.75 -3.01 -1.54", "S -3.41 0.02 1.48", "S -3.48 -0.01 -1.54"], "landing_from_above": ["Ta 0.00 0.68 1.16", "Mo 3.42 -1.95 -0.02", "Mo 2.08 1.08 -0.25", "S 3.49 0.02 1.41", "S 3.61 -0.12 -1.66", "Mo 5.19 0.94 -0.06", "Mo -2.09 1.09 -0.25", "S 0.00 0.10 -1.23", "Mo -3.40 3.89 0.00", "S -1.63 2.81 1.48", "S -1.74 3.06 -1.59", "Mo 0.00 3.91 -0.02", "S 1.63 2.81 1.48", "S 1.74 3.06 -1.59", "S 0.00 5.81 1.52", "S 0.00 5.86 -1.49", "Mo 3.39 3.89 0.00", "Mo -3.42 -1.95 -0.02", "S -1.71 -2.86 1.54", "S -1.69 -2.91 -1.48", "Mo 0.00 -1.99 0.05", "S 1.71 -2.86 1.54", "S 1.69 -2.91 -1.48", "S -3.49 0.02 1.41", "S -3.61 -0.12 -1.66"], "landing_from_below": ["Ta 0.00 0.68 -1.20", "Mo 3.42 -1.96 -0.02", "Mo 2.08 1.08 0.21", "S 3.61 -0.12 1.62", "S 3.49 0.02 -1.45", "Mo 5.19 0.94 0.02", "Mo -2.08 1.09 0.22", "S 0.00 0.10 1.19", "Mo -3.40 3.90 -0.04", "S -1.74 3.06 1.55", "S -1.64 2.81 -1.51", "Mo 0.00 3.91 -0.02", "S 1.74 3.06 1.55", "S 1.63 2.81 -1.52", "S 0.00 5.86 1.45", "S 0.00 5.81 -1.55", "Mo 3.39 3.89 -0.04", "Mo -3.42 -1.95 -0.02", "S -1.69 -2.91 1.44", "S -1.71 -2.86 -1.58", "Mo 0.00 -1.99 -0.09", "S 1.69 -2.91 1.44", "S 1.71 -2.86 -1.58", "S -3.61 -0.12 1.62", "S -3.48 0.02 -1.44"], "top_of_the_path": ["Ta 0.09 1.61 1.42", "Mo 3.47 -2.00 -0.01", "Mo 2.18 0.99 0.07", "S 3.67 -0.13 1.54", "S 3.59 -0.11 -1.56", "Mo 5.23 0.91 -0.03", "Mo -2.10 1.15 -0.11", "S 0.02 0.16 -0.62", "Mo -3.49 3.98 -0.01", "S -1.90 2.99 1.58", "S -1.85 3.11 -1.54", "Mo -0.24 3.99 0.05", "S 2.12 2.72 1.85", "S 1.67 2.99 -1.25", "S -0.08 5.89 1.50", "S -0.03 5.89 -1.54", "Mo 3.44 3.91 0.09", "Mo -3.42 -1.93 -0.04", "S -1.71 -2.92 1.51", "S -1.68 -2.92 -1.50", "Mo 0.01 -2.11 0.03", "S 1.74 -2.96 1.52", "S 1.71 -2.95 -1.48", "S -3.52 0.02 1.45", "S -3.54 -0.05 -1.63"]}, "run_times": ["relaxation with r²SCAN+rVV10 in our DFT code (3 atoms): 6 s on 8 vCPUs (AMD EPYC).", "starting structures, relaxed by the learned potential PET-MAD-S 1.6 (80 atoms): 43 s on 4 vCPUs (AMD EPYC).", "r²SCAN+rVV10 relaxations in our DFT code, with searches for lower electronic states, 37 runs (80 to 81 atoms): 249 to 5,162 s each on 16 vCPUs (AMD EPYC, AMD EPYC 9755, Intel Xeon).", "a search for resting places and paths, by the learned potential PET-MAD-S 1.6 (81 atoms): 1,747 s on 8 vCPUs (AMD EPYC).", "r²SCAN+rVV10 climbing elastic band in our DFT code, with a search for lower electronic states at its top, 12 runs (81 atoms): 1,317 to 4,540 s each on 16 vCPUs (AMD EPYC, AMD EPYC 9755, Intel Xeon, Intel Xeon 6975P-C).", "single points in our DFT code, with searches for lower electronic states, by r²SCAN+rVV10, rev-vdW-DF2, RPBE, 6 runs (1 to 81 atoms): 84 to 2,505 s each on 16 vCPUs (AMD EPYC, AMD EPYC 9755, Intel Xeon).", "HSE06+rVV10 single point in our DFT code, started from r²SCAN+rVV10's, with searches for lower electronic states, 3 runs (81 atoms): 55 to 83 s each on one H100.", "single points in our DFT code, with searches for lower electronic states, by r²SCAN+rVV10 (80 atoms): 591 s on 16 vCPUs (Intel Xeon).", "HSE06+rVV10 single point in our DFT code, started from r²SCAN+rVV10's, with searches for lower electronic states, 2 runs (1 to 80 atoms): 16 to 38 s each on one H200.", "r²SCAN+rVV10 relaxation of the solid metal in our DFT code (1 atoms): 20 s on 8 vCPUs (AMD EPYC)."]}